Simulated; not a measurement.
{"formula": "EuVO4", "space_group": "I4_1/amd", "property": "magnetic order and moments", "units": {"net spin moment": "μB per formula unit", "spin moment of Eu": "μB"}, "notes": ["An atom's calculated moment is the spin within a sphere whose radius is about 0.4 of its shortest bond. That isn't what is measured: in an ionic crystal it leaves out part of the ion's spin, a tenth in one test. So no difference from a measured moment is worked out.", "A ground state's magnetic order is among collinear orders.", "A ground state's net spin moment is of the spins alone.", "A ground state's spin moment of Eu is of the spin within an atomic sphere.", "A hybrid's magnetic order is among a few collinear orders from r²SCAN's search.", "The starting structure is a calculated one from the Materials Project, with 12 atoms in the primitive cell.", "The ground states with a U are in PBE+U (U = 2.4 eV on V).", "Each ground state has the lowest of a few collinear magnetic orders, which needn't be the real crystal's.", "A method without structure_from relaxed the crystal itself. Its time sums all of its runs on this crystal, with any search of magnetic orders. A method with structure_from starts from that ground state, whose runs its time leaves out, and so does one with relaxed_again_from, which then relaxes the crystal by its own method. Runs on elements and free atoms, which many crystals share, are mostly left out too. Machines differ, so like runs' times can differ severalfold. K-points are counted before symmetry."], "notes_on_several_methods": [{"methods": ["LDA", "AM05", "BLYP", "PBE", "PBEsol", "revPBE", "RPBE", "BEEF-vdW", "optB86b-vdW", "optB88-vdW", "PBE+D3", "rev-vdW-DF2", "revPBE+D3", "rVV10", "vdW-DF-cx", "vdW-DF2", "vdW-DF3-opt2"], "note": "The ground state's runs didn't search the filling of the open d or f shell, so a state of lower energy, perhaps with a gap, may have been missed."}], "calculated": {"the local density approximation": [{"method": "LDA", "program": "our DFT code", "values": {"magnetic order": "ferromagnetic", "net spin moment": 6.0, "spin moment of Eu": 5.92}, "vCPU_hours": 1.5, "longest_run": "Our DFT code, LDA relaxation (12 atoms, 256 k-points, spin-polarised, 9 steps): 54 s on 16 vCPUs (Intel Xeon)"}], "GGAs": [{"method": "AM05", "program": "VASP 6.6.1", "values": {"magnetic order": "ferromagnetic", "net spin moment": 6.0, "spin moment of Eu": 6.0}}, {"method": "BLYP", "program": "our DFT code", "values": {"magnetic order": "ferromagnetic", "net spin moment": 6.0, "spin moment of Eu": 6.03}, "vCPU_hours": 4.5, "longest_run": "Our DFT code, BLYP relaxation (48 atoms, 60 k-points, spin-polarised, 7 steps): 6.8 min on 16 vCPUs (Intel Xeon)"}, {"method": "PBE", "program": "VASP 6.6.1", "values": {"magnetic order": "ferromagnetic", "net spin moment": 6.0, "spin moment of Eu": 6.03}}, {"method": "PBE", "program": "our DFT code", "values": {"magnetic order": "ferromagnetic", "net spin moment": 6.0, "spin moment of Eu": 6.02}, "vCPU_hours": 2.4, "longest_run": "Our DFT code, PBE single point with band energies (12 atoms, 8×8×8 k-mesh, bands at 9 k-points, spin-polarised): 1.7 min on 4 vCPUs (Intel Xeon)"}, {"method": "PBEsol", "program": "our DFT code", "values": {"magnetic order": "ferromagnetic", "net spin moment": 6.0, "spin moment of Eu": 5.96}, "vCPU_hours": 2.4, "longest_run": "Our DFT code, PBEsol relaxation (12 atoms, 6×6×6 k-mesh, spin-polarised, 7 steps): 78 s on 16 vCPUs (Intel Xeon)"}, {"method": "PBEsol", "program": "VASP 6.6.1", "values": {"magnetic order": "ferromagnetic", "net spin moment": 6.0, "spin moment of Eu": 5.97}}, {"method": "revPBE", "program": "our DFT code", "values": {"magnetic order": "ferromagnetic", "net spin moment": 6.0, "spin moment of Eu": 6.05}, "vCPU_hours": 1.8, "longest_run": "Our DFT code, revPBE single point (12 atoms, 8×8×8 k-mesh, spin-polarised): 69 s on 4 vCPUs (Intel Xeon)"}, {"method": "RPBE", "program": "our DFT code", "values": {"magnetic order": "ferromagnetic", "net spin moment": 6.0, "spin moment of Eu": 6.07}, "vCPU_hours": 2.1, "longest_run": "Our DFT code, RPBE single point (24 atoms, 256 k-points, spin-polarised): 92 s on 16 vCPUs (Intel Xeon)"}], "GGAs with dispersion forces": [{"method": "BEEF-vdW", "program": "VASP 6.6.1", "values": {"magnetic order": "ferromagnetic", "net spin moment": 6.0, "spin moment of Eu": 6.15}}, {"method": "optB86b-vdW", "program": "VASP 6.6.1", "values": {"magnetic order": "ferromagnetic", "net spin moment": 6.0, "spin moment of Eu": 6.01}}, {"method": "optB88-vdW", "program": "VASP 6.6.1", "values": {"magnetic order": "ferromagnetic", "net spin moment": 6.0, "spin moment of Eu": 6.02}}, {"method": "PBE+D3", "program": "our DFT code", "values": {"magnetic order": "ferromagnetic", "net spin moment": 6.0, "spin moment of Eu": 5.99}, "vCPU_hours": 2.7, "longest_run": "Our DFT code, PBE+D3 single point (12 atoms, 8×8×8 k-mesh, spin-polarised): 1.7 min on 4 vCPUs (Intel Xeon)"}, {"method": "rev-vdW-DF2", "program": "VASP 6.6.1", "values": {"magnetic order": "ferromagnetic", "net spin moment": 6.0, "spin moment of Eu": 6.01}}, {"method": "revPBE+D3", "program": "our DFT code", "values": {"magnetic order": "ferromagnetic", "net spin moment": 6.0, "spin moment of Eu": 6.0}, "vCPU_hours": 2.7, "longest_run": "Our DFT code, revPBE+D3 relaxation (48 atoms, 60 k-points, spin-polarised, 7 steps): 93 s on 16 vCPUs (Intel Xeon)"}, {"method": "rVV10", "program": "VASP 6.6.1", "values": {"magnetic order": "ferromagnetic", "net spin moment": 6.0, "spin moment of Eu": 5.99}}, {"method": "vdW-DF-cx", "program": "VASP 6.6.1", "values": {"magnetic order": "ferromagnetic", "net spin moment": 6.0, "spin moment of Eu": 6.0}}, {"method": "vdW-DF2", "program": "VASP 6.6.1", "values": {"magnetic order": "ferromagnetic", "net spin moment": 6.0, "spin moment of Eu": 6.05}}, {"method": "vdW-DF3-opt2", "program": "VASP 6.6.1", "values": {"magnetic order": "ferromagnetic", "net spin moment": 6.0, "spin moment of Eu": 6.0}}], "meta-GGAs": [{"method": "r²SCAN", "program": "our DFT code", "qualified_as": {"magnetic order": "undecided"}, "values": {"magnetic order": "ferromagnetic", "net spin moment": 6.0, "spin moment of Eu": 5.93}, "vCPU_hours": 2.9, "longest_run": "Our DFT code, r²SCAN single point (24 atoms, 48 k-points, spin-polarised, light settings): 3.0 min on 4 vCPUs (Intel Xeon)"}, {"method": "r²SCAN", "program": "VASP 6.6.1", "qualified_as": {"magnetic order": "undecided"}, "values": {"magnetic order": "ferromagnetic", "net spin moment": 6.0, "spin moment of Eu": 5.95}}, {"method": "r²SCAN", "program": "ABINIT 10.8.3", "qualified_as": {"net spin moment": "in its own antiferromagnetic order"}, "caution": "Some of these results are doubtful; see the notes after them.", "values": {"magnetic order": "antiferromagnetic", "net spin moment": 0.0, "spin moment of Eu": 5.81}, "notes_on_the_results": {"notes": ["The order that is lowest in the list has no final run to set against this one, so the pattern of the opposed spins is in doubt."]}}, {"method": "r²SCAN+D3", "program": "our DFT code", "qualified_as": {"magnetic order": "undecided"}, "values": {"magnetic order": "ferromagnetic", "net spin moment": 6.0, "spin moment of Eu": 5.93}, "vCPU_hours": 4.0, "longest_run": "Our DFT code, r²SCAN+D3 relaxation (24 atoms, 63 k-points, spin-polarised, 8 steps): 3.5 min on 16 vCPUs (Intel Xeon)"}, {"method": "r²SCAN+D4", "program": "our DFT code", "qualified_as": {"magnetic order": "undecided"}, "values": {"magnetic order": "ferromagnetic", "net spin moment": 6.0, "spin moment of Eu": 5.93}, "vCPU_hours": 3.2, "longest_run": "Our DFT code, r²SCAN+D4 single point (24 atoms, 54 k-points, spin-polarised, light settings): 4.0 min on 4 vCPUs (Intel Xeon)"}, {"method": "r²SCAN+rVV10", "program": "our DFT code", "qualified_as": {"magnetic order": "undecided"}, "values": {"magnetic order": "ferromagnetic", "net spin moment": 6.0, "spin moment of Eu": 5.92}, "vCPU_hours": 4.1, "longest_run": "Our DFT code, r²SCAN+rVV10 relaxation (24 atoms, 63 k-points, spin-polarised, 8 steps): 3.4 min on 16 vCPUs (Intel Xeon)"}], "functionals with a Hubbard U": [{"method": "PBE+U", "program": "our DFT code", "values": {"magnetic order": "ferromagnetic", "net spin moment": 6.0, "spin moment of Eu": 6.01}, "vCPU_hours": 3.1, "longest_run": "Our DFT code, PBE+U single point (24 atoms, 48 k-points, spin-polarised, light settings): 3.2 min on 4 vCPUs (Intel Xeon)"}, {"method": "r²SCAN with its own U and V", "program": "our DFT code", "structure_from": "r²SCAN", "calculation": "linear response for U and V in r²SCAN", "magnetic_order_of_its_ground_state": "ferromagnetic, undecided", "values": {"spin moment of Eu": 5.94}, "vCPU_hours": 5.3, "longest_run": "Our DFT code, r²SCAN+U+V self-consistent Hubbard parameters by finite-difference linear response in the cell and a supercell, with ground states and bands (96 atoms, 1 k-point, spin-polarised): 9.9 min on 32 vCPUs (Intel Xeon)"}], "hybrid functionals": [{"method": "B3LYP", "program": "our DFT code", "qualified_as": {"magnetic order": "undecided"}, "values": {"magnetic order": "ferromagnetic", "net spin moment": 6.0, "spin moment of Eu": 5.9}, "vCPU_hours": 5.1, "longest_run": "Our DFT code, r²SCAN single point (24 atoms, 48 k-points, spin-polarised, light settings): 3.0 min on 4 vCPUs (Intel Xeon)"}, {"method": "HSE06", "program": "our DFT code", "qualified_as": {"magnetic order": "undecided"}, "values": {"magnetic order": "ferromagnetic", "net spin moment": 6.0, "spin moment of Eu": 5.9}, "vCPU_hours": 5.2, "longest_run": "Our DFT code, r²SCAN single point (24 atoms, 48 k-points, spin-polarised, light settings): 3.0 min on 4 vCPUs (Intel Xeon)"}, {"method": "HSE06+D3", "program": "our DFT code", "qualified_as": {"magnetic order": "undecided"}, "values": {"magnetic order": "ferromagnetic", "net spin moment": 6.0, "spin moment of Eu": 5.89}, "vCPU_hours": 6.2, "longest_run": "Our DFT code, r²SCAN+rVV10 relaxation (24 atoms, 63 k-points, spin-polarised, 8 steps): 3.4 min on 16 vCPUs (Intel Xeon)"}, {"method": "HSEsol", "program": "our DFT code", "qualified_as": {"magnetic order": "undecided"}, "values": {"magnetic order": "ferromagnetic", "net spin moment": 6.0, "spin moment of Eu": 5.89}, "vCPU_hours": 9.9, "longest_run": "Our DFT code, HSEsol relaxation (12 atoms, 45 k-points, spin-polarised, 6 steps): 7.3 min on 16 vCPUs (Intel Xeon)"}, {"method": "PBE0", "program": "our DFT code", "qualified_as": {"magnetic order": "undecided"}, "values": {"magnetic order": "ferromagnetic", "net spin moment": 6.0, "spin moment of Eu": 5.9}, "vCPU_hours": 4.7, "longest_run": "Our DFT code, r²SCAN single point (24 atoms, 48 k-points, spin-polarised, light settings): 3.0 min on 4 vCPUs (Intel Xeon)"}, {"method": "r²SCAN0", "program": "our DFT code", "qualified_as": {"magnetic order": "undecided"}, "values": {"magnetic order": "ferromagnetic", "net spin moment": 6.0, "spin moment of Eu": 5.92}, "vCPU_hours": 6.2, "longest_run": "Our DFT code, r²SCAN0 single point (12 atoms, 45 k-points, spin-polarised): 3.8 min on 16 vCPUs (Intel Xeon)"}, {"method": "r²SCANh", "program": "our DFT code", "qualified_as": {"magnetic order": "undecided"}, "values": {"magnetic order": "ferromagnetic", "net spin moment": 6.0, "spin moment of Eu": 5.92}, "vCPU_hours": 5.1, "longest_run": "Our DFT code, r²SCAN single point (24 atoms, 48 k-points, spin-polarised, light settings): 3.0 min on 4 vCPUs (Intel Xeon)"}]}, "without_a_value": [{"methods": ["SCAN in VASP"], "why": "Our set-up doesn't run it."}, {"methods": ["revTPSS in VASP"], "why": "Our set-up doesn't run it."}, {"methods": ["MS2 in VASP"], "why": "Our set-up doesn't run it."}, {"methods": ["r²SCAN-L in VASP"], "why": "Our set-up doesn't run it."}, {"methods": ["OFR2 in VASP"], "why": "Our set-up doesn't run it."}, {"methods": ["linear response for U and V"], "why": "It ran, and gave no value of this that we count."}]}